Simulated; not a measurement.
{"formula": "Ti5TaCo6", "space_group": "Immm", "property": "magnetic ground state among collinear orders", "method": {"name": "r²SCAN", "program": "dft", "known_error": "On metals of V to Ni other than oxides and halides in our tests, it told rightly whether a magnet has a net moment or is an antiferromagnet in 82 of 96, made strong magnets' net moments 14% too large on average, and gave moments to 13 of 22 that have no magnetic order. Its competing phases and elements may have used any of our builds. Put on one zero, their energies agreed within 0.13 meV per atom in nine of ten, but about one magnetic run in fifty ended in another state."}, "notes": ["The moments are spins alone, and a site's is that within a sphere whose radius is about 0.4 of its atom's shortest bond.", "A label such as Ti1 counts that element's sites, in the structure's order.", "The values with spin–orbit coupling rest on a further run, with no atom moved and the spins started along c. All the others leave it out.", "The polarisation is averaged over about 0.1 eV.", "Moments that are too large can reverse the polarisation's sign, as they do in iron.", "r²SCAN puts the magnetic metals Cr, Fe and Co too low in energy beside many of their compounds, so one that has been made can seem unstable, most of all where that element is among its competing phases.", "In our tests r²SCAN made most magnetic metals' net moments too large, a few by over half. A weak moment can be several times too large, and even a large one may not be real."], "caution": "Some of these results are doubtful; see the notes after them.", "structure": {"cell": {"a": 4.244, "b": 6.01, "c": 12.728}, "sites": [["Ti", "2a", 0, 0, 0], ["Ti", "4i", 0, 0, 0.3326], ["Ti", "4j", 0.5, 0, 0.1671], ["Ta", "2d", 0.5, 0, 0.5], ["Co", "4h", 0, 0.2538, 0.5], ["Co", "8l", 0, 0.2483, 0.1674]], "relaxed_in": "r²SCAN", "starting_structure": "a guess, made by putting other elements into a known structure and scaling its cell"}, "values": {"magnetic_order": "ferromagnetic", "kind_of_order_is_decided_in_this_method": true, "net_moment_μB_per_formula_unit": 6.39, "magnetisation_T": 0.46, "site_moments_μB": {"Ti1": -0.19, "Ti2": -0.15, "Ti3": -0.24, "Co1": 1.45, "Co2": 1.42}, "spin_polarisation_at_fermi_level_percent": 70, "with_spin_orbit": {"sizes_of_spin_moments_μB": {"Ti": 0.19, "Co": 1.43}, "net_spin_moment_μB_per_formula_unit": 6.44}, "without_it_on_the_same_k_points": {"sizes_of_spin_moments_μB": {"Ti": 0.19, "Co": 1.43}, "net_spin_moment_μB_per_formula_unit": 6.44}, "list_of_orders": [{"order": "parallel spins", "energy_meV_per_magnetic_atom": 0}, {"order": "spins opposed in none of the Co1–Co1 pairs at 2.96 Å, 2/3 of the Co2–Co2 pairs at 2.99 Å, none of the Co1–Co2 pairs at 3.01 Å and 1/3 at 4.23 Å", "energy_meV_per_magnetic_atom": 52}, {"order": "spins opposed in none of the Co1–Co1 pairs at 2.96 Å, 1/3 of the Co2–Co2 pairs at 2.99 Å, half of the Co1–Co2 pairs at 3.01 Å and 1/3 at 4.23 Å", "energy_meV_per_magnetic_atom": 70}, {"order": "spins opposed in all of the Co1–Co1 pairs at 2.96 Å, 1/3 of the Co2–Co2 pairs at 2.99 Å, none of the Co1–Co2 pairs at 3.01 Å and 2/3 at 4.23 Å", "energy_meV_per_magnetic_atom": 77}]}, "ground_state": {"method": "r²SCAN", "program": "dft", "energy_above_hull_meV_per_atom": 9}, "notes_on_the_results": {"notes": ["By their coarse meshes of k-points, the list's energies can be several meV off.", "This is the lowest state found from 23 collinear starts. The list's distances and energies, per Co, are from rougher runs with fewer k-points, on the structure relaxed from parallel spins. With the two compared states relaxed and with the full k-points, the best other state of short period (spins opposed in none of the Co1–Co1 pairs at 2.96 Å, 1/3 of Co2–Co2 at 2.99 Å, half of Co1–Co2 at 3.01 Å and 2/3 at 4.23 Å) lies 73 meV per Co higher. An order that turns over less often, as with two layers up and two down, or unevenly, as with one spin in four, lies closer to parallel spins, at +48 meV per Co with the full k-points, but isn't counted as the best other state. The list leaves out further states, from +77 up."]}}